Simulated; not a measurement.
{"formula": "K2NpPuBr8", "space_group": "P-1", "property": "refractive index and optical absorption", "method": {"name": "r²SCAN+rVV10 by independent particles, moved to HSE06's gap, without excitons, local fields, phonons or spin–orbit coupling", "program": "dft", "known_error": "We have no test on magnets, and in our tests on 54 other crystals with direct gaps over 1.2 eV, it missed the refractive index measured below the gap by 3% on average."}, "notes": ["Spin–orbit coupling, which is left out, splits a partly filled f shell, and may change the gap and this spectrum markedly.", "The onsets share the error of HSE06's gap. We have no test on such magnets, and in our tests on four magnetic dioxides of actinides HSE06 missed the measured gap by 0.3 eV on average.", "The remaining notes are on the crystal's structure and ground state.", "A partly filled 5f shell has several states in r²SCAN, and a calculation can end in one that is up to 0.1 eV per atom above the lowest, with another gap and another ranking of the magnetic orders.", "The ground state's moments on neptunium and plutonium are the spins alone, without the orbital moments that spin–orbit coupling brings. The real moments on neptunium and plutonium, and their order, may be quite different, or they may vanish.", "r²SCAN puts the filled 5f levels of neptunium and plutonium too high and the empty ones too low, so the real gap may be much wider than r²SCAN's, as it was by 1.5 to 2 eV in our tests of three dioxides.", "r²SCAN+rVV10 can choose the wrong magnetic order, or give one to a crystal that really has none."], "caution": "Some of these results are doubtful; see the notes after them.", "structure": {"cell": {"a": 6.672, "b": 7.507, "c": 8.921, "alpha": 88.76, "beta": 92.53, "gamma": 91}, "sites": [["K", "2i", 0.5229, 0.5019, 0.252], ["Np", "1a", 0, 0, 0], ["Pu", "1b", 0, 0, 0.5], ["Br", "2i", 0.2336, 0.8554, 0.2607], ["Br", "2i", 0.2515, 0.8833, 0.7589], ["Br", "2i", 0.2262, 0.3229, 1.0065], ["Br", "2i", 0.2217, 0.3201, 0.4809]], "relaxed_in": "r²SCAN+rVV10", "starting_structure": "a calculated one from the Alexandria database"}, "values": {"refractive_index_at_long_wavelengths": 1.73, "electronic_permittivity": 3.0, "refractive_index_at_589_nm": 1.77, "refractive_index_at_589_nm_by_polarisation": {"at 33° from a": 1.7, "at 40° from b": 1.78, "at 23° from c": 1.82}, "birefringence_at_long_wavelengths": 0.09, "birefringence_at_589_nm": 0.111, "abbe_number": null, "onset_of_direct_absorption_at_1_per_μm_eV": 2.84, "onset_above_band_gap_eV": 0.16, "onset_of_direct_absorption_at_10_per_μm_eV": 5.24, "direct_absorption_at_589_nm_per_μm": 0, "efficiency_of_an_ideal_solar_cell_0.5_μm_thick_by_direct_absorption_percent": 3.3}, "ground_state": {"method": "r²SCAN+rVV10", "program": "dft", "energy_above_hull_meV_per_atom": 94, "magnetic_order": "ferromagnetic", "kind_of_order_is_decided_in_this_method": false}, "notes_on_the_results": {"notes": ["Every transition is moved up by 1.92 eV, which makes the least direct gap 2.69 eV, as in HSE06. That is also its band gap, to within 0.02 eV.", "The transition across r²SCAN+rVV10's least direct gap, at Γ, is forbidden or nearly so: its Kane energy 2|p|²/m is under 0.01 eV. No transition at that point up to 3.0 eV higher has a mean Kane energy of 1 eV.", "Some polarisation reaches 1 per μm at 2.69 eV, but from 3.05 to 3.96 eV none does, and only at 4.51 eV do they all. The first polarisation lies at 26° from c and the last at 38° from b, 77° apart. In between, the strongest absorption falls back to 0.01 per μm, at 3.48 eV.", "Up to 10 eV, the mean ε₂, smoothed by 0.1 eV, has 5 peaks, of which the lowest in energy and the most prominent are 0.22 at 2.9 eV, 0.47 at 4.4 eV, 1.1 at 5.9 eV and 3.3 at 7.9 eV.", "The mean index rises by 0.0354 from 656 to 486 nm, for an Abbe number of 21.7, which doesn't count, since the crystal absorbs at or near those wavelengths.", "Sunlight (AM1.5G) offers 4.2 mA/cm² above the band gap of 2.68 eV, of which a film 500 nm thick on a mirror, with no reflection at its front, absorbs 1.5. With only the radiative loss of a perfect absorber with that gap, a film's efficiency would be 3.3%. That is as uncertain as the absorption near the edge.", "The shift exceeds the gap that it corrects, so the strength of the absorption near the edge is uncertain. Where that absorption is strong, the index is uncertain too, even at long wavelengths. In a magnet one shift for all transitions is crude, and those within an ion's own shell, which colour many such crystals, are missing. With Np and Pu, spin–orbit coupling could lower the edge by anything from almost nothing to about 1.2 eV, and no value from this spectrum is corrected for that. If p, d or f levels of Np and Pu form a band edge, spin–orbit coupling mixes them, which can brighten a weak or forbidden transition, though not one that parity forbids, and can shrink the spread between polarisations. r²SCAN+rVV10 misplaces the f levels of Np and Pu, so the transitions from or to them are unreliable.", "A weaker band lies below the main absorption, and the onset at 1 per μm may be either's.", "The remaining notes are on the crystal's structure and ground state.", "The magnetic order is undecided, since the lowest states are too close to rank with confidence."]}, "run_times": {"this_property": ["HSE06 single point with band energies, 2 runs (12 atoms, 18 k-points, bands at 7 k-points, spin-polarised): 18 min each on 16 vCPUs (Intel Xeon).", "PBEsol+U single point, 2 runs (12 atoms, 8 k-points, spin-polarised): 15 s to 3.8 min each on 4 vCPUs (Intel Xeon).", "PBEsol+U search for the lowest filling of the orbitals (12 atoms, 8 k-points, spin-polarised, light settings): 2.9 min on 4 vCPUs (Intel Xeon).", "r²SCAN+rVV10 single point with independent-particle optics, 2 runs (12 atoms, 96 k-points, spin-polarised): 12 min (1 k-point for the optics, 45 empty bands) and 47 min (100 empty bands, k·p interpolation between the k-points) on 16 vCPUs (Intel Xeon).", "Together these used 26 vCPU-hours."]}}